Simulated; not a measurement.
{"formula": "LaMg2NbN4", "space_group": "Pmn2_1", "property": "point defect", "of": {"defect": "Nb vacancy"}, "method": {"name": "DD-RSH-CAM supercell at one k-point, with the atoms held where r²SCAN left them after a search in PBEsol, and corrected for its size", "program": "VASP 6.6.1, with our DFT code for the band gap and the permittivities, and pydefect 0.10.1 for the correction"}, "notes": ["Charges from +3 to −5 were calculated, in a supercell of 64 atoms whose images lie 10.9 Å apart. There, at one mean-value k-point, away from Γ, VASP relaxed 69 defect structures with PBEsol, and then, with r²SCAN, the best at each charge that the defect held. A relaxation stops, often at its first step in the second functional, once it is predicted to gain under 4 meV more in the first or 8 meV in the second, and that gain is counted. One that runs out of steps may have up to 50 meV left. The size correction (after Kumagai and Oba) uses a static permittivity of 11.6 to 15.5 by axis.", "The remaining notes are on the crystal's structure and ground state.", "The gap in r²SCAN is typically 20 to 30% too narrow, by our tests."], "caution": "Some of these results are doubtful; see the notes after them.", "values": {"host_band_gap_eV": 3.96, "stable_charges": [3, 1, 0, -1, -5], "further_charges_may_be_stable": true, "transition_levels": [{"charges": "+3/+1", "above_valence_band_eV": 1.66, "below_conduction_band_eV": 2.3}, {"charges": "+1/0", "above_valence_band_eV": 2.66, "below_conduction_band_eV": 1.3}, {"charges": "0/-1", "above_valence_band_eV": 2.68, "below_conduction_band_eV": 1.28}, {"charges": "-1/-5", "above_valence_band_eV": 2.96, "below_conduction_band_eV": 1.0}]}, "structure": {"cell": {"a": 7.4, "b": 5.938, "c": 5.465}, "sites": [["La", "2a", 0, 0.1776, 0], ["Mg", "4b", 0.2493, 0.3316, 0.4846], ["Nb", "2a", 0, 0.8056, 0.4797], ["N", "2a", 0, 0.1352, 0.5322], ["N", "2a", 0, 0.786, 0.1245], ["N", "4b", 0.2162, 0.6608, 0.6055]], "relaxed_in": "r²SCAN", "starting_structure": "a calculated one from the Alexandria database"}, "ground_state": {"method": "r²SCAN", "program": "our DFT code", "energy_above_hull_meV_per_atom": 10, "magnetic_order": "none"}, "notes_on_the_results": {"notes": ["VASP then ran DD-RSH-CAM on nine of the defect's structures and on the perfect cell, with the atoms held. Those are the states that were stable in r²SCAN or might become so, and the hybrid hasn't tested any other charge. The valence-band top is the perfect cell's highest level, moved by r²SCAN's step from its k-point to the true top, and the gap of 4.0 eV is DD-RSH-CAM's by our DFT code. DD-RSH-CAM's share of exact exchange falls from 100% at short range to 18% at long range, which is the inverse of the crystal's electronic permittivity, and is half way between at 0.4 Å. Where a band edge is made of d levels whose shell isn't full, DD-RSH-CAM's gap can be far too wide: by 1 to 3 eV in the monoxides from MnO to NiO (Liu et al., 2020, J. Phys.: Condens. Matter 32, 015502). In our tests it is 0.7 eV too wide in TiO₂, whose shell is empty, and in LiCoO₂, whose cobalt has no moment, it is 6.5 eV where HSE06 gives 4.2.", "As the Fermi level rises through the gap, the defect's charge goes from +3 to +1, then 0, then −1, then −5. (+3/+1) lies 1.66 eV above the valence-band top and 2.30 eV below the conduction-band bottom. It takes more than one electron at once (negative U), and there the charge +2 lies 0.36 eV higher. (+1/0) lies 2.66 eV above the valence-band top and 1.30 eV below the conduction-band bottom. (0/−1) lies 2.68 eV above the valence-band top and 1.28 eV below the conduction-band bottom. (−1/−5) lies 2.96 eV above the valence-band top and 1.00 eV below the conduction-band bottom. It takes more than one electron at once (negative U), and there the charge −2 lies 0.61 eV higher, −3 lies 0.76 eV higher and −4 lies 0.03 eV higher.", "Counting from the valence-band top, the study from r²SCAN's energies, in HSE06's gap of 3.5 eV, has (+3/+1) at 1.21 eV; (+1/−1) at 2.23 eV; (−1/−5) at 2.59 eV. That puts (+3/+1) 2.30 eV, (+1/−1) 1.28 eV and (−1/−5) 0.91 eV below HSE06's conduction-band bottom.", "At a charge of −5, one La atom nearby moves 3.2 Å, into the empty site, and then has 4 N at 2.28 to 2.44 Å. At a charge of −1, with two unpaired electrons and 88% of the atoms' spin on two N, one N atom nearby moves 1.1 Å, and then has 1 N at 1.28 Å, while 2 other N atoms move 1.0 to 1.1 Å. At a charge of 0, with one unpaired electron and 90% of the atoms' spin on two N, one N atom nearby moves 1.1 Å, and then has 1 N at 1.20 Å, while 2 other N atoms move 1.0 Å. At a charge of +1, one N atom nearby moves 1.9 Å, into the empty site, and then has 2 N at 1.34 Å. At a charge of +3, one N atom nearby moves 2.1 Å, into the empty site, and then has 2 N at 1.35 Å, while one other N atom moves 1.9 Å towards the site, and 4 atoms have between them formed 3 N–N bonds of 1.35 to 1.42 Å.", "At a charge of 0, DD-RSH-CAM leaves a force of 2.8 eV/Å, net of any in the perfect cell, on an atom, so that state might gain up to some tenths of an eV by relaxing.", "At a charge of −3 or above, the vacancy's holes can bond the anions around it in many ways. So further starting structures brought those anions together, or moved one towards the empty site. The most promising new structures, if any, were also relaxed in r²SCAN, and count where it finds them clearly lower. A still lower one isn't ruled out. Much of the conduction-band bottom lies on La, whose 4f levels r²SCAN misplaces, so the defect's levels are less sure than usual. At a charge of −5 the correction for the cell's size is 4.5 eV. It takes the charge as a point, and hasn't been tested here at so high a charge, so what rests on that state is less sure than usual.", "Each charge's spin was chosen at a k-point that splits degenerate levels, and in PBEsol unless another came close there, so a higher one may be the true one. At a charge of −5 it has in effect become La on Nb's site beside a vacancy of La. No barrier to that change was calculated, so a plain vacancy may persist, with other levels. Only the nearest neighbours are listed, so longer bonds may be left out.", "The charge 0 is stable by only 0.01 eV, which is within this method's error, so it may not be stable at all."], "on_the_method": {"known_error": "This sort of defect wasn't checked systematically, but donors' levels deeper than 0.1 eV were 0.4 eV from measured ones on average, and anion vacancies' 0.2 eV."}}, "run_times": {"this_property": ["Our DFT code, r²SCAN DFPT permittivity and Born charges with their ground state (16 atoms, 36 k-points, further k-points of its own for the field's response): 18 s on 16 vCPUs (AMD EPYC).", "Our DFT code, RPA@r²SCAN dielectric matrix at one q-point with its ground state (16 atoms, 2 k-points, 1,002 empty bands, 150 eV screening cutoff): 22 s on 16 vCPUs (Intel Xeon).", "Our DFT code, DD-RSH-CAM single point (16 atoms, 54 k-points): 82 s on 16 vCPUs (Intel Xeon).", "Our DFT code, DD-RSH-CAM's screened stand-in single point with band energies (16 atoms, 54 k-points, bands at 2 k-points): 2.3 min on 16 vCPUs (AMD EPYC).", "Our DFT code, r²SCAN single point (16 atoms, 36 k-points): 10 s on 4 vCPUs (AMD EPYC).", "Our DFT code, HSE06 single point with band energies (16 atoms, 54 k-points, bands at 2 k-points): 1.7 min on 16 vCPUs (Intel Xeon).", "Our DFT code, r²SCAN single point with band energies (16 atoms, 72 k-points, bands at 4 k-points): 28 s on 4 vCPUs (Intel Xeon).", "Our DFT code, r²SCAN DFPT Γ-point phonons, permittivity and Born charges with their ground state (16 atoms, 36 k-points, further k-points of its own for the field's response): 41 s on 16 vCPUs (Intel Xeon).", "pydefect, finite-size charge corrections, 87 runs: 2 to 4 s each on 4 vCPUs, summing to 3.5 min.", "Its runs, timed or not, include those on the perfect crystal, and the semilocal search for the defect's structures."]}}